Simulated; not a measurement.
{"formula": "LaAsSe", "space_group": "Cmce", "property": "optical response and colour of a metal", "method": {"name": "r²SCAN+rVV10", "program": "dft", "known_error": "In our tests on 21 metals, its reflectance near 633 nm missed the measured one by 4 percentage points in the median, but by 19 to 28 in copper, TiN and AuAl₂, and in an earlier test by 38 in VN."}, "notes": ["The spectrum is that of independent particles, without local fields or spin–orbit coupling. The free electrons' damping isn't calculated, but taken as 0.1 eV. The transitions between bands are smeared by 0.1 eV, and their lifetimes, which would smooth peaks and dips, are left out.", "A reflectance is a flat surface's at normal incidence, and the colour is that of its mirror reflection in daylight. They and ε are means over polarisations. The film is free-standing and has that mean ε, and the sunlight is AM1.5G. The sphere is far smaller than the wavelength, and a value for a range is a mean over photon energy. The dip is the lowest clear local minimum from 390 to 750 nm, and its place is only rough.", "r²SCAN+rVV10 misplaces the f levels of La, so the transitions from or to them are unreliable."], "caution": "Some of these results are doubtful; see the notes after them.", "values": {"unscreened_plasma_energy_of_free_electrons_eV": null, "polarisation_of_plasmon_and_onset": "none, as they are those of the mean ε", "lowest_plasmon_eV": null, "interband_onset_eV": null, "reflectance_percent": {"450 nm": 36, "550 nm": 34, "633 nm": 38, "650 nm": 38}, "permittivity_at_633_nm": {"ε1": 8.4, "ε2": 5.7}, "dip_in_reflectance": {"wavelength_nm": 420, "reflectance_percent": 33}, "interband_ε2": {"0.5 eV": 22, "0.75 eV": 18, "1 eV": 15, "1.25 eV": 12, "1.5 eV": 6.5, "2 eV": 5.6, "3 eV": 7.9, "5 eV": 11}, "colour_CIELAB": {"L*": 66, "a*": 4, "b*": 0, "C*": 4}, "sunlight_absorbed_by_an_opaque_piece_percent": 60, "daylight_through_a_10_nm_film_percent": 50, "width_of_hyperbolic_range_eV": 0.0, "absorption_of_a_small_sphere_in_water_um2_per_um3": {"400 to 700 nm": 11, "700 to 1350 nm": 3.7}, "mean_interband_ε2_from_800_to_2500_nm": 15}, "structure": {"cell": {"a": 5.831, "b": 5.764, "c": 18.168}, "sites": [["La", "8f", 0, 0.2403, 0.1412], ["As", "8d", 0.287, 0, 0], ["Se", "8f", 0, 0.2421, 0.3139]], "relaxed_in": "r²SCAN+rVV10", "starting_structure": "a guess, made by putting other elements into another crystal's structure, and relaxing or resizing it with learned potentials"}, "ground_state": {"method": "r²SCAN+rVV10", "program": "dft", "energy_above_hull_meV_per_atom": 20, "magnetic_order": "none"}, "notes_on_the_results": {"notes": ["In this method it is a semimetal, whose few free carriers depend on how the Fermi level is smeared. Their plasma energy comes out about 0.6 eV (0.2 along a, 1.0 along b and 0.0 along c), which is too rough to count as a value, and the plasmon gets none either.", "Up to 8 eV, the mean ε₂ of the transitions between bands has a local peak of 11 at 4.2 eV. It is already over 1 at 0.3 eV, the lowest energy that is looked at, so no onset is given.", "At 633 nm, by axis, ε is 18 + 4.3i along a, −2.3 + 8.8i along b and 9.6 + 4.0i along c. Depending on the polarisation, it reflects 39% along a, 46% along b and 29% along c, a contrast of 18 points by the unrounded values.", "Between 0.5 and 5 eV, a small sphere of it in water absorbs with its most prominent peak at 2.16 eV, where its cross-section for each volume is 13 μm² per μm³ and ε is −1.1 + 6.1i for the polarisation that absorbs most. By 5 eV that cross-section has risen further, to 40. The sphere's plasmon needs ε₁ near −3.5 and a small ε₂.", "From 0.90 eV to 2.23 eV, ε₁ is negative for one polarisation and positive for another, and that is the widest of several such stretches. But to count as hyperbolic it has to be larger in size than ε₂ in both, and no such range is 0.05 eV wide. Within that stretch it comes nearest at 1.48 eV, where ε is 14 + 2.4i along a, −12 + 14i along b and 11 + 3.9i along c.", "The remaining notes are on the crystal's structure and ground state.", "The crystal lies 20 meV per atom above another structure of this formula, one built by analogy with a form of CeAsSe, in space group Pnma.", "The ground state's bands, in r²SCAN+rVV10, touch or overlap only slightly, and that functional can close a real gap."]}, "run_times": {"this_property": ["r²SCAN+rVV10 single point with independent-particle optics (12 atoms, 100 k-points, 217 bands, k·p interpolation between the k-points): 4.6 min on 4 vCPUs (Intel Xeon)."]}}